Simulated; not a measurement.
{"formula": "Sr6CaHf(BO3)6", "space_group": "R-3", "property": "Seebeck coefficient against doping and temperature", "of": {"carriers": "electrons"}, "method": {"name": "Boltzmann equation at a constant relaxation time, on HSE06's bands with spin–orbit coupling, as our own script fitted them to its levels and r²SCAN's", "program": "The DFT code and BoltzTraP2 26.3.1", "known_error": "In our only tests with gaps over 1 eV in r²SCAN, on three oxides and TiCoSb, whose gaps reach 2.2 eV, it fell short of all 14 measured coefficients, typically by a third."}, "notes": ["BoltzTraP2 interpolated the bands from 51 k-points that symmetry leaves distinct, and misses further points near the edges by about 2 meV.", "Each mass is that of one parabolic band with as many electrons and the same conductivity or Seebeck coefficient.", "The values without an axis are for grains of all orientations side by side.", "While one sign of carrier conducts, the coefficient depends on how the relaxation time changes with energy, and not on its length. The second set of values has scattering in proportion to the density of states, which in doped crystals missed measurements by more, nearly always falling short, and sometimes had the wrong sign.", "The highest power factor is sought among the dopings of 10¹⁷ to 10²¹ per cm³ that give the coefficient the carriers' own sign, and leave the Fermi level within 0.5 eV of the gap.", "Doping only moves the Fermi level in the static crystal's bands, which is crude at 10²¹ per cm³. Phonon drag and polarons are left out, and whether the crystal can be so doped or so heated isn't calculated.", "The remaining notes are on the crystal's structure and ground state.", "The gap in r²SCAN is typically 20 to 30% too narrow, by our tests."], "values": {"net_doping_per_cm3": [1e+18, 1e+19, 1e+20, 1e+21], "seebeck_coefficient_microvolt_per_K": {"300 K": [-454, -260, -98, -48], "600 K": [-580, -384, -203, -83], "900 K": [-672, -475, -283, -121]}, "seebeck_coefficient_with_scattering_by_density_of_states_microvolt_per_K": {"300 K": [-394, -202, -36, 79], "600 K": [-502, -305, -118, 33], "900 K": [-589, -391, -196, -24]}, "seebeck_coefficient_by_axis_microvolt_per_K": {"a": {"300 K": [-454, -260, -99, -47], "600 K": [-581, -384, -204, -83], "900 K": [-673, -475, -283, -121]}, "c": {"300 K": [-453, -259, -97, -49], "600 K": [-580, -383, -202, -84], "900 K": [-672, -474, -282, -121]}}, "conductivity_over_relaxation_time_1e18_per_ohm_m_s": {"300 K": [0.033, 0.32, 2.6, 8.5], "600 K": [0.017, 0.17, 1.4, 6.3], "900 K": [0.0082, 0.082, 0.75, 4.6]}, "conductivity_over_relaxation_time_by_axis_1e18_per_ohm_m_s": {"a": {"300 K": [0.036, 0.35, 2.8, 9.2], "600 K": [0.019, 0.18, 1.5, 6.8], "900 K": [0.0089, 0.089, 0.82, 4.9]}, "c": {"300 K": [0.028, 0.27, 2.1, 7.0], "600 K": [0.014, 0.14, 1.2, 5.2], "900 K": [0.0068, 0.068, 0.63, 3.8]}}, "fermi_level_above_the_conduction_band_bottom_eV": {"300 K": [-0.07, -0.01, 0.08, 0.22], "600 K": [-0.23, -0.11, 0.02, 0.17], "900 K": [-0.44, -0.26, -0.08, 0.12]}, "conductivity_mass_in_electron_masses": {"300 K": [0.86, 0.87, 1.1, 3.3], "600 K": [1.6, 1.7, 2.0, 4.5], "900 K": [3.4, 3.4, 3.7, 6.2]}, "seebeck_mass_in_electron_masses": {"300 K": [0.73, 0.74, 0.76, 1.6], "600 K": [0.98, 0.99, 1.1, 1.5], "900 K": [1.3, 1.3, 1.4, 1.5]}, "highest_power_factor_over_relaxation_time_1e10_W_per_m_K2_s": {"300 K": 2.8, "600 K": 6.2, "900 K": 7.9}, "doping_at_that_power_factor_per_cm3": {"300 K": 4e+19, "600 K": 2e+20, "900 K": 4e+20}, "seebeck_coefficient_at_that_power_factor_microvolt_per_K": {"300 K": -154, "600 K": -161, "900 K": -180}, "gap_of_these_bands_eV": 6.45}, "structure": {"cell": {"a": 12.291, "c": 9.325}, "sites": [["Sr", "18f", 0.0362, 0.4666, 0.3128], ["Ca", "3a", 0, 0, 0], ["Hf", "3b", 0, 0, 0.5], ["B", "18f", 0.0597, 0.1961, 0.2376], ["O", "18f", 0.0068, 0.2641, 0.1906], ["O", "18f", 0.0345, 0.8669, 0.1538], ["O", "18f", 0.0437, 0.1587, 0.3825]], "relaxed_in": "r²SCAN", "starting_structure": "a calculated one from the Materials Cloud three-dimensional crystals database, as copied in the data set Massive Atomic Diversity"}, "ground_state": {"method": "r²SCAN", "program": "dft", "energy_above_hull_meV_per_atom": 0, "magnetic_order": "none"}, "notes_on_the_results": {"notes": ["The bands are r²SCAN's, corrected by a fit to HSE06's own levels at 36 k-points. Near the edges the fit misses a point that is left out of it by about 4 meV, on average.", "The bands have a gap of 6.45 eV, against a gap of 5.29 eV in r²SCAN with spin–orbit coupling.", "Within 0.3 eV of their bottom, the conduction bands have minima at Γ (one valley), at Γ (one valley, 0.18 eV higher) and at Γ (one valley, 0.28 eV higher)."]}, "run_times": {"this_property": ["r²SCAN+SOC single point with band energies, 4 runs (32 atoms, 3×3×3 k-mesh): from 16 s (bands at 3 k-points) to 73 s (bands at 65 k-points) on 16 vCPUs (AMD EPYC), summing to 2.4 min.", "Gaussian-process model of a hybrid's correction to the bands, 3 runs: 1 s each on 4 vCPUs (AMD EPYC), summing to 3 s.", "HSE06+SOC single point with band energies, 5 runs (32 atoms, 3×3×3 k-mesh, bands at 6 k-points, light settings): 4.4 to 5.0 min each on 16 vCPUs (AMD EPYC), summing to 24 min.", "BoltzTraP2, band interpolation and Boltzmann transport (32 atoms, 21 bands, 51 irreducible k-points): 4 s on 4 vCPUs (AMD EPYC).", "BoltzTraP2, band interpolation and search for valleys (32 atoms, 21 bands, 51 irreducible k-points): 2 s on 4 vCPUs (AMD EPYC).", "Together these used 6.9 vCPU-hours."]}}